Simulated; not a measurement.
{"conductor": "Al3Sc (L12)", "boundary": "Σ13 (431)[-111] symmetric tilt boundary", "disorientation_deg": 27.8, "series": ["The resistance of grain boundaries in Al3Sc (L12): symmetric tilt about [-111]", "The resistance of the Σ13 (431)[-111] symmetric tilt boundary in cubic conductors"], "method": "Landauer transmission at zero bias between two semi-infinite perfect crystals, from plane-wave PAW DFT in our DFT code, in r²SCAN, PBEsol and LAK (the meta-GGA of Lebeda, Aschebrock and Kümmel), all on one structure. The junction's potential comes from a slab of 238 atoms, with about 15 Å or more of each crystal, k-points that span 38 Å or more, a Gaussian smearing of 0.1 eV and no search for lower electronic states. The program then solved that slab again with Fermi–Dirac occupations at 300 K, on k-points that it chose for an error of 1% in the resistance (98 inequivalent ones in r²SCAN, where the table of runs counts the first run's). Each crystal's potential comes from a bulk run of its own. The plane waves fade out smoothly around 330 eV in r²SCAN, 300 eV in PBEsol and 570 eV in LAK. The conductance per area, G, is averaged over the electrons' energies at 300 K, with the atoms at rest, and is summed over 453 inequivalent k-points in r²SCAN, which the program refined. With G₁ and G₂ the perfect crystals' ballistic conductances, the specific resistance is 1/G − (1/G₁ + 1/G₂)/2, a formula that takes the arriving electrons' directions to be randomised. 1 fΩ m² is 10⁻¹⁵ Ω m².", "structure_found_by": "The clean boundary is flat, ordered and at 0 K. 684 trials on interatomic potentials, ranked by the learned potential PET-MAD, proposed its forms, at the crystal's own composition. r²SCAN relaxed the best in a periodic bicrystal, whose boundaries are about 12 Å apart, and this is the lowest that ended soundly, or the simplest that ties with it. It was then set between two perfect crystals at r²SCAN's lattice, which were held at the offset of that bicrystal's grains, and r²SCAN relaxed the 19 Å between them again, in a slab with about 7 Å or more of each.", "tests": "On 15 ordered grain boundaries in 11 conductors, 25 Å of each crystal in the slab changed the resistance by at most 0.5%. Relaxing a region about 10 Å thicker around each of those boundaries changed its resistance by at most 2%. As a second code, SIESTA with TBtrans repeated 200 of our smaller ordered boundaries in PBEsol, on the same structures and by the same formula. Of those, 95 had a guest, and 183 were drawn at random. It gave no result on 2 more. Our DFT code's whole resistance differed from SIESTA's by a median 1.3%, and by at most 20%.", "lab_check": "We found no usable measurement of the resistance of a boundary or fault in such a compound. On elemental metals' clean boundaries this method missed its lab check, as in earlier studies, since real polycrystals resisted up to several times as much.", "results": {"r²SCAN": {"specific_resistance_fOhm_m2": 1.79, "conductance_per_fOhm_m2": 0.2819, "perfect_crystal's_ballistic_conductance_per_fOhm_m2": 0.568, "percent_of_channels_reflected": 50.4, "program's_estimate_of_the_k_sum's_error_in_the_conductance_percent": 0.7}, "PBEsol": {"specific_resistance_fOhm_m2": 1.74, "conductance_per_fOhm_m2": 0.2861, "perfect_crystal's_ballistic_conductance_per_fOhm_m2": 0.57, "percent_of_channels_reflected": 49.8, "program's_estimate_of_the_k_sum's_error_in_the_conductance_percent": 0.6}, "LAK": {"specific_resistance_fOhm_m2": 1.81, "conductance_per_fOhm_m2": 0.2795, "perfect_crystal's_ballistic_conductance_per_fOhm_m2": 0.567, "percent_of_channels_reflected": 50.7, "program's_estimate_of_the_k_sum's_error_in_the_conductance_percent": 0.7}}, "range_across_methods_as_percent_of_their_mean": 4.1, "resistivity_that_one_such_boundary_across_a_line_every_10_nm_would_add_uOhm_cm": {"r²SCAN": 17.9, "PBEsol": 17.4, "LAK": 18.1}, "copper_calculated_likewise": {"boundary": "Σ5 (210)[001] symmetric tilt boundary", "specific_resistance_fOhm_m2": {"r²SCAN": 0.142, "PBEsol": 0.14, "LAK": 0.146}, "this_boundary's_over_that": {"r²SCAN": 13, "PBEsol": 12, "LAK": 12}}, "the_boundary": {"about": "In r²SCAN, for the clean boundary in the periodic bicrystal. A bond joins unlike atoms within 3.61 Å. An atom is disturbed if its neighbours lie, as a root mean square, over a tenth of the shortest bond from their places in either grain.", "lattice_constants_A": [4.087, 4.087, 4.087], "energy_J_m2": 1.148, "excess_volume_A3_per_A2": 0.48, "repeat's_area_A2": 85.2, "the_boundary's_plane_is": "a mirror", "disturbed_atoms_per_nm2": 25.8, "net_bonds_missing_per_nm2": 7.0, "shortest_distances_A": {"bicrystal": {"Al–Al": 2.46, "Al–Sc": 2.74, "Sc–Sc": 3.07}, "bulk": {"Al–Al": 2.89, "Al–Sc": 2.89, "Sc–Sc": 4.09}}}, "its_electrons": {"method": "r²SCAN", "percent_reflected_at_0.15_eV_below_the_Fermi_level_at_it_and_0.15_eV_above": [53, 50, 50]}, "structure": {"repeat_in_the_plane_A": [[7.0782, 0.0, 0.0], [-2.3594, 12.0307, 0.0]], "lower_crystal": {"fills_the_heights_below_A": 3.243, "vectors_A": [[-7.0782, 0.0, 0.0], [2.3594, -12.0307, 0.0], [2.3594, 3.239, 0.8014]], "atoms_A": [["Sc", -2.359, -0.463, 4.646], ["Al", 0.0, 0.0, 6.249], ["Al", -2.359, 1.62, 6.649], ["Al", -2.359, -1.157, 7.451]]}, "atoms_between_A": [["Al", 2.354, 6.708, 3.447], ["Al", 0.005, 0.689, 3.454], ["Al", 4.714, 2.314, 3.852], ["Sc", -0.005, 8.326, 3.851], ["Al", 4.716, 9.947, 4.25], ["Al", 2.357, 3.932, 4.249], ["Al", 0.001, 5.55, 4.654], ["Sc", 2.353, 11.565, 4.65], ["Al", 2.356, 1.16, 5.049], ["Al", 4.713, 7.169, 5.058], ["Al", 2.349, 8.788, 5.462], ["Sc", 0.0, 2.782, 5.462], ["Al", 4.718, 4.398, 5.854], ["Al", -0.007, 10.412, 5.841], ["Al", -0.005, -0.001, 6.259], ["Sc", 2.357, 6.011, 6.259], ["Al", 4.717, 1.611, 6.654], ["Al", -0.002, 7.629, 6.668], ["Sc", 4.707, 9.248, 7.051], ["Al", 2.363, 3.244, 7.059], ["Al", 2.361, 10.861, 7.475], ["Al", 0.024, 4.854, 7.507], ["Sc", 2.358, 0.47, 7.852], ["Al", 4.699, 6.471, 7.893], ["Al", 0.002, 2.078, 8.244], ["Al", 2.341, 8.093, 8.279], ["Al", 0.032, 9.719, 8.604], ["Sc", 4.738, 3.693, 8.633], ["Al", 4.746, 11.312, 9.09], ["Al", 2.364, 5.32, 9.159], ["Al", 4.707, 0.882, 9.475], ["Sc", -0.031, 6.927, 9.51], ["Al", 4.678, 8.537, 9.803], ["Al", 2.337, 2.6, 9.877], ["Al", 0.037, 4.199, 10.391], ["Sc", 2.431, 10.181, 10.391], ["Al", 0.054, 11.81, 10.694], ["Al", 4.691, 5.736, 10.744], ["Sc", 0.001, 1.385, 10.969], ["Al", 2.32, 7.368, 11.109], ["Al", -0.091, 9.131, 11.245], ["Al", 4.67, 2.985, 11.268], ["Al", 4.863, 10.825, 12.497], ["Al", 4.69, 0.346, 12.497], ["Al", -0.043, 6.319, 12.497], ["Al", 2.403, 1.794, 12.497], ["Sc", 2.383, 4.7, 12.497], ["Sc", 4.707, 7.948, 12.497], ["Al", 4.67, 2.985, 13.726], ["Al", -0.091, 9.131, 13.749], ["Al", 2.32, 7.368, 13.885], ["Sc", 0.001, 1.385, 14.025], ["Al", 4.691, 5.736, 14.25], ["Al", 0.054, 11.81, 14.301], ["Sc", 2.431, 10.181, 14.604], ["Al", 0.037, 4.199, 14.604], ["Al", 2.337, 2.6, 15.118], ["Al", 4.678, 8.537, 15.191], ["Sc", -0.031, 6.927, 15.485], ["Al", 4.707, 0.882, 15.52], ["Al", 2.364, 5.32, 15.836], ["Al", 4.746, 11.312, 15.904], ["Sc", 4.738, 3.693, 16.362], ["Al", 0.032, 9.719, 16.391], ["Al", 2.341, 8.093, 16.715], ["Al", 0.002, 2.078, 16.75], ["Al", 4.699, 6.471, 17.102], ["Sc", 2.358, 0.47, 17.142], ["Al", 0.024, 4.854, 17.488], ["Al", 2.361, 10.861, 17.52], ["Al", 2.363, 3.244, 17.936], ["Sc", 4.707, 9.248, 17.944], ["Al", -0.002, 7.629, 18.327], ["Al", 4.717, 1.611, 18.341], ["Al", -0.005, -0.001, 18.735], ["Sc", 2.357, 6.011, 18.736], ["Al", 4.718, 4.398, 19.141], ["Al", -0.007, 10.412, 19.154], ["Al", 2.349, 8.788, 19.533], ["Sc", 0.0, 2.782, 19.532], ["Al", 2.356, 1.16, 19.946], ["Al", 4.713, 7.169, 19.937], ["Al", 0.001, 5.55, 20.34], ["Sc", 2.353, 11.565, 20.345], ["Al", 4.716, 9.947, 20.744], ["Al", 2.357, 3.932, 20.746], ["Al", 4.714, 2.314, 21.143], ["Sc", -0.005, 8.326, 21.144], ["Al", 2.354, 6.708, 21.548], ["Al", 0.005, 0.689, 21.541]], "upper_crystal": {"fills_the_heights_above_A": 21.752, "vectors_A": [[7.0782, 0.0, 0.0], [-2.3594, 12.0307, 0.0], [-2.3594, -3.239, 0.8014]], "atoms_A": [["Sc", 2.359, 0.463, 17.143], ["Al", 0.0, 0.0, 18.746], ["Al", 2.359, -1.62, 19.147], ["Al", 2.359, 1.157, 19.948]]}}, "run_times": ["r²SCAN relaxation between two leads, in our DFT code (158 atoms): 10 s on one H200.", "r²SCAN transmission in our DFT code (238 atoms): 260 s on one H200.", "PBEsol transmission in our DFT code (238 atoms): 249 s on one H200.", "LAK transmission in our DFT code (238 atoms): 540 s on one H200."]}